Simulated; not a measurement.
{"formula": "KHTeO3", "space_group": "P-1", "property": "band gap", "method": {"name": "HSE06, without phonons or spin–orbit coupling, but for the values that name the coupling", "program": "dft", "known_error": "In our tests on crystals other than halides to which it gave 4 to 6 eV, HSE06 missed 14 measured band gaps by 0.4 eV on average, nearly always too narrow, and 28 edges of absorption by as much, either way."}, "notes": ["The change that spin–orbit coupling makes to the gap is from HSE06 made self-consistent with it.", "Coordinates of k are in the reciprocal axes of the conventional cell."], "caution": "The crystal's structure or ground state is in some doubt; see the notes after the results.", "values": {"band_gap_eV": 4.6, "gap_type": "indirect", "valence_top_at": "Γ", "conduction_bottom_at": "zone-boundary point k = (0.5, 0.5, −0.5)", "least_direct_gap_eV": 4.85, "least_direct_gap_at": "zone-boundary point k = (0.5, 0.5, −0.5)", "band_gap_with_spin_orbit_eV": 4.59, "least_direct_gap_with_spin_orbit_eV": 4.84}, "structure": {"cell": {"a": 5.624, "b": 6.772, "c": 6.655, "alpha": 118.25, "beta": 115.81, "gamma": 80.6}, "sites": [["K", "2i", 0.0673, 0.313, 0.2099], ["H", "2i", 0.4462, 0.597, 0.8504], ["Te", "2i", 0.3579, 0.0959, 0.6993], ["O", "2i", 0.2616, 0.3604, 0.6749], ["O", "2i", 0.2923, 0.9268, 0.2758], ["O", "2i", 0.4783, 0.247, 0.0711]], "relaxed_in": "r²SCAN", "starting_structure": "a calculated one from the Alexandria database"}, "ground_state": {"method": "r²SCAN", "program": "dft", "energy_above_hull_meV_per_atom": 9, "band_gap_eV": 3.78, "band_gap_with_spin_orbit_eV": 3.76, "magnetic_order": "none"}, "notes_on_the_results": {"notes": ["The remaining notes are on the crystal's structure and ground state.", "The crystal's relaxation moved far from the starting structure."]}, "run_times": {"this_property": ["HSE06 single point with band energies, 2 runs (12 atoms): 7 s (36 k-points, bands at 5 k-points) and 9 s (3×3×3 k-mesh, bands at 1 k-point) on 16 vCPUs.", "HSE06+SOC single point with band energies (12 atoms, 3×3×3 k-mesh, bands at 1 k-point): 69 s on 16 vCPUs (Intel Xeon).", "Together these used 23 vCPU-minutes."]}}